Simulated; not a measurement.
{"formula": "Ba3Pb2(BO3)3Cl", "space_group": "C222_1", "property": "Raman spectrum", "method": {"name": "harmonic modes at Γ, from force constants, Born charges and Raman tensors by perturbation theory in r²SCAN, with Placzek's formula for a powder's areas at 532 nm and 300 K, off resonance", "program": "The DFT code, with our own scripts for the modes, their symmetries and their areas", "known_error": "In our tests on 40 insulators, half of 110 measured Raman lines were met within 1.4%, and nine in ten within 7%; the line of largest area was the one that is measured strongest in 8 of 10 crystals (whose spectra we took from memory), and no efficiency was set against a measured one."}, "notes": ["Strongest means of largest area. Widths aren't calculated, and a narrow line may stand taller.", "Only a few kinds of bond are examined in naming a mode's motion, so it may also stretch others.", "The vibrations are calculated without spin–orbit coupling, which can shift them with such heavy atoms.", "Stability away from Γ wasn't calculated.", "The remaining notes are on the crystal's structure and ground state.", "The gap in r²SCAN is typically 20 to 30% too narrow, by our tests.", "With spin–orbit coupling a gap in r²SCAN is usually too narrow, so it needn't be nearer the real one than the gap without."], "structure": {"cell": {"a": 10.508, "b": 14.358, "c": 7.968}, "sites": [["Ba", "4a", 0.2347, 0, 0], ["Ba", "4b", 0, 0.3484, 0.25], ["Ba", "4b", 0, 0.6437, 0.25], ["Pb", "8c", 0.1468, 0.1206, 0.4227], ["B", "4a", 0.6241, 0, 0], ["B", "8c", 0.2093, 0.2166, 0.0429], ["O", "4a", 0.493, 0, 0], ["O", "8c", 0.1331, 0.1623, 0.1448], ["O", "8c", 0.163, 0.3016, 0.9888], ["O", "8c", 0.1714, 0.3129, 0.4953], ["O", "8c", 0.1883, 0.4917, 0.8482], ["Cl", "4b", 0, 0.9421, 0.25]], "relaxed_in": "r²SCAN", "starting_structure": "a measured one from the Crystallography Open Database"}, "values": {"lines_allowed_by_symmetry": 105, "strongest_line_cm-1": 200, "strongest_line_percent_of_area": 18, "strongest_line_efficiency_1e-9_per_cm_per_sr": 89, "total_efficiency_1e-9_per_cm_per_sr": 480, "lines": [{"frequency_cm-1": 49, "symmetry": "B2", "area_percent_of_strongest": null, "kinetic_energy_and_motion": "Ba 51%, Pb 40%"}, {"frequency_cm-1": 52, "symmetry": "B1", "area_percent_of_strongest": 6, "kinetic_energy_and_motion": "Ba 47%, Pb 34%, O 15%"}, {"frequency_cm-1": 53, "symmetry": "B1", "area_percent_of_strongest": 3, "kinetic_energy_and_motion": "Pb 86%"}, {"frequency_cm-1": 56, "symmetry": "B2", "area_percent_of_strongest": 3, "kinetic_energy_and_motion": "Pb 49%, Ba 32%"}, {"frequency_cm-1": 57, "symmetry": "B3", "area_percent_of_strongest": 18, "kinetic_energy_and_motion": "Pb 62%, Ba 26%"}, {"frequency_cm-1": 60, "symmetry": "A", "area_percent_of_strongest": "<1", "kinetic_energy_and_motion": "Pb 56%, Ba 37%"}, {"frequency_cm-1": 60, "symmetry": "A", "area_percent_of_strongest": 13, "kinetic_energy_and_motion": "Ba 44%, Pb 31%, Cl 20%"}, {"frequency_cm-1": 61, "symmetry": "B1", "area_percent_of_strongest": 1, "kinetic_energy_and_motion": "Pb 48%, Ba 43%"}, {"frequency_cm-1": 61, "symmetry": "B3", "area_percent_of_strongest": "<1", "kinetic_energy_and_motion": "Pb 69%, Ba 16%"}, {"frequency_cm-1": 64, "symmetry": "B2", "area_percent_of_strongest": "<1", "kinetic_energy_and_motion": "Ba 45%, Pb 38%"}, {"frequency_cm-1": 71, "symmetry": "A", "area_percent_of_strongest": 26, "kinetic_energy_and_motion": "Pb 67%, Ba 16%"}, {"frequency_cm-1": 72, "symmetry": "B3", "area_percent_of_strongest": 3, "kinetic_energy_and_motion": "Ba 67%, Pb 21%"}, {"frequency_cm-1": 77, "symmetry": "B1", "area_percent_of_strongest": "<1", "kinetic_energy_and_motion": "Ba 77%"}, {"frequency_cm-1": 79, "symmetry": "B1", "area_percent_of_strongest": "<1", "kinetic_energy_and_motion": "Ba 58%, Pb 27%"}, {"frequency_cm-1": 80, "symmetry": "B3", "area_percent_of_strongest": 1, "kinetic_energy_and_motion": "Ba 68%, Pb 18%"}, {"frequency_cm-1": 81, "symmetry": "A", "area_percent_of_strongest": 4, "kinetic_energy_and_motion": "Ba 60%, Cl 30%"}, {"frequency_cm-1": 83, "symmetry": "B2", "area_percent_of_strongest": 2, "kinetic_energy_and_motion": "Cl 52%, Pb 29%, Ba 15%"}, {"frequency_cm-1": 87, "symmetry": "B2", "area_percent_of_strongest": 16, "kinetic_energy_and_motion": "Ba 58%, Pb 36%"}, {"frequency_cm-1": 88, "symmetry": "A", "area_percent_of_strongest": 62, "kinetic_energy_and_motion": "Pb 53%, Cl 28%"}, {"frequency_cm-1": 94, "symmetry": "B3", "area_percent_of_strongest": "<1", "kinetic_energy_and_motion": "Ba 64%, Pb 23%"}, {"frequency_cm-1": 97, "symmetry": "B1", "area_percent_of_strongest": "<1", "kinetic_energy_and_motion": "Ba 67%, O 16%"}, {"frequency_cm-1": 98, "symmetry": "B2", "area_percent_of_strongest": "<1", "kinetic_energy_and_motion": "Ba 54%, Pb 23%"}, {"frequency_cm-1": 102, "symmetry": "A", "area_percent_of_strongest": 10, "kinetic_energy_and_motion": "Pb 55%, Ba 35%"}, {"frequency_cm-1": 110, "symmetry": "B3", "area_percent_of_strongest": "<1", "kinetic_energy_and_motion": "Ba 47%, Cl 27%, Pb 18%"}, {"frequency_cm-1": 115, "symmetry": "B2", "area_percent_of_strongest": 10, "kinetic_energy_and_motion": "Ba 50%, O 33%"}, {"frequency_cm-1": 116, "symmetry": "B1", "area_percent_of_strongest": 4, "kinetic_energy_and_motion": "Ba 68%, O 24%"}, {"frequency_cm-1": 119, "symmetry": "A", "area_percent_of_strongest": 4, "kinetic_energy_and_motion": "Ba 72%, O 21%"}, {"frequency_cm-1": 120, "symmetry": "B1", "area_percent_of_strongest": 5, "kinetic_energy_and_motion": "Cl 43%, O 32%, Ba 20%"}, {"frequency_cm-1": 124, "symmetry": "B1", "area_percent_of_strongest": 1, "kinetic_energy_and_motion": "Cl 43%, O 36%, Ba 18%"}, {"frequency_cm-1": 127, "symmetry": "B3", "area_percent_of_strongest": "<1", "kinetic_energy_and_motion": "Cl 53%, Ba 33%"}, {"frequency_cm-1": 127, "symmetry": "B2", "area_percent_of_strongest": "<1", "kinetic_energy_and_motion": "O 57%, Ba 24%, Pb 16%"}, {"frequency_cm-1": 134, "symmetry": "B3", "area_percent_of_strongest": "<1", "kinetic_energy_and_motion": "O 68%, Ba 23%"}, {"frequency_cm-1": 136, "symmetry": "B1", "area_percent_of_strongest": "<1", "kinetic_energy_and_motion": "Ba 72%"}, {"frequency_cm-1": 141, "symmetry": "A", "area_percent_of_strongest": 10, "kinetic_energy_and_motion": "O 70%, Ba 18%"}, {"frequency_cm-1": 148, "symmetry": "B3", "area_percent_of_strongest": 10, "kinetic_energy_and_motion": "Ba 61%, O 24%"}, {"frequency_cm-1": 150, "symmetry": "B3", "area_percent_of_strongest": 3, "kinetic_energy_and_motion": "Cl 65%, Pb 16%"}, {"frequency_cm-1": 151, "symmetry": "B1", "area_percent_of_strongest": "<1", "kinetic_energy_and_motion": "O 55%, Ba 33%"}, {"frequency_cm-1": 154, "symmetry": "B1", "area_percent_of_strongest": 5, "kinetic_energy_and_motion": "Cl 61%, O 19%"}, {"frequency_cm-1": 160, "symmetry": "B2", "area_percent_of_strongest": 4, "kinetic_energy_and_motion": "O 71%, Ba 20%; shifts BO₃ groups"}, {"frequency_cm-1": 162, "symmetry": "B1", "area_percent_of_strongest": 3, "kinetic_energy_and_motion": "O 68%; shifts BO₃ groups"}, {"frequency_cm-1": 165, "symmetry": "B3", "area_percent_of_strongest": 13, "kinetic_energy_and_motion": "O 78%"}, {"frequency_cm-1": 173, "symmetry": "B1", "area_percent_of_strongest": "<1", "kinetic_energy_and_motion": "O 79%"}, {"frequency_cm-1": 174, "symmetry": "B3", "area_percent_of_strongest": 4, "kinetic_energy_and_motion": "O 80%"}, {"frequency_cm-1": 175, "symmetry": "B2", "area_percent_of_strongest": 11, "kinetic_energy_and_motion": "O 91%; turns BO₃ groups"}, {"frequency_cm-1": 180, "symmetry": "A", "area_percent_of_strongest": 2, "kinetic_energy_and_motion": "O 84%; shifts BO₃ groups"}, {"frequency_cm-1": 183, "symmetry": "B2", "area_percent_of_strongest": 8, "kinetic_energy_and_motion": "O 89%; turns BO₃ groups"}, {"frequency_cm-1": 185, "symmetry": "B3", "area_percent_of_strongest": 2, "kinetic_energy_and_motion": "O 70%, Ba 20%"}, {"frequency_cm-1": 187, "symmetry": "B2", "area_percent_of_strongest": 3, "kinetic_energy_and_motion": "O 90%; turns BO₃ groups"}, {"frequency_cm-1": 192, "symmetry": "A", "area_percent_of_strongest": 3, "kinetic_energy_and_motion": "O 94%; turns BO₃ groups"}, {"frequency_cm-1": 195, "symmetry": "B1", "area_percent_of_strongest": 1, "kinetic_energy_and_motion": "O 90%"}, {"frequency_cm-1": 200, "symmetry": "A", "area_percent_of_strongest": 100, "kinetic_energy_and_motion": "O 81%; shifts BO₃ groups"}, {"frequency_cm-1": 201, "symmetry": "B1", "area_percent_of_strongest": "<1", "kinetic_energy_and_motion": "O 87%; turns BO₃ groups"}, {"frequency_cm-1": 210, "symmetry": "B2", "area_percent_of_strongest": "<1", "kinetic_energy_and_motion": "O 93%; turns BO₃ groups"}, {"frequency_cm-1": 210, "symmetry": "B1", "area_percent_of_strongest": "<1", "kinetic_energy_and_motion": "O 86%; turns BO₃ groups"}, {"frequency_cm-1": 211, "symmetry": "B3", "area_percent_of_strongest": "<1", "kinetic_energy_and_motion": "O 73%"}, {"frequency_cm-1": 212, "symmetry": "A", "area_percent_of_strongest": 9, "kinetic_energy_and_motion": "O 92%; turns BO₃ groups"}, {"frequency_cm-1": 220, "symmetry": "B2", "area_percent_of_strongest": "<1", "kinetic_energy_and_motion": "O 83%; turns BO₃ groups"}, {"frequency_cm-1": 222, "symmetry": "B3", "area_percent_of_strongest": "<1", "kinetic_energy_and_motion": "O 85%"}, {"frequency_cm-1": 231, "symmetry": "B1", "area_percent_of_strongest": "<1", "kinetic_energy_and_motion": "O 87%"}, {"frequency_cm-1": 233, "symmetry": "B2", "area_percent_of_strongest": "<1", "kinetic_energy_and_motion": "O 80%, B 18%; shifts BO₃ groups"}, {"frequency_cm-1": 235, "symmetry": "A", "area_percent_of_strongest": 57, "kinetic_energy_and_motion": "O 81%; shifts BO₃ groups"}, {"frequency_cm-1": 258, "symmetry": "B3", "area_percent_of_strongest": "<1", "kinetic_energy_and_motion": "O 93%; turns BO₃ groups"}, {"frequency_cm-1": 264, "symmetry": "B1", "area_percent_of_strongest": 1, "kinetic_energy_and_motion": "O 86%; shifts BO₃ groups"}, {"frequency_cm-1": 268, "symmetry": "B2", "area_percent_of_strongest": "<1", "kinetic_energy_and_motion": "O 80%, B 19%; shifts BO₃ groups"}, {"frequency_cm-1": 272, "symmetry": "B1", "area_percent_of_strongest": "<1", "kinetic_energy_and_motion": "O 85%; turns BO₃ groups"}, {"frequency_cm-1": 281, "symmetry": "A", "area_percent_of_strongest": 1, "kinetic_energy_and_motion": "O 89%; turns BO₃ groups"}, {"frequency_cm-1": 291, "symmetry": "A", "area_percent_of_strongest": 8, "kinetic_energy_and_motion": "O 94%; turns BO₃ groups"}, {"frequency_cm-1": 319, "symmetry": "B2", "area_percent_of_strongest": "<1", "kinetic_energy_and_motion": "O 84%; stretches Pb–O"}, {"frequency_cm-1": 333, "symmetry": "B3", "area_percent_of_strongest": "<1", "kinetic_energy_and_motion": "O 82%; stretches Pb–O"}, {"frequency_cm-1": 559, "symmetry": "B1", "area_percent_of_strongest": "<1", "kinetic_energy_and_motion": "O 90%; bends BO₃ groups"}, {"frequency_cm-1": 560, "symmetry": "B2", "area_percent_of_strongest": 1, "kinetic_energy_and_motion": "O 90%; bends BO₃ groups"}, {"frequency_cm-1": 561, "symmetry": "A", "area_percent_of_strongest": 5, "kinetic_energy_and_motion": "O 91%; bends BO₃ groups"}, {"frequency_cm-1": 563, "symmetry": "B3", "area_percent_of_strongest": "<1", "kinetic_energy_and_motion": "O 92%; bends BO₃ groups"}, {"frequency_cm-1": 568, "symmetry": "B1", "area_percent_of_strongest": "<1", "kinetic_energy_and_motion": "O 92%; bends BO₃ groups"}, {"frequency_cm-1": 571, "symmetry": "B3", "area_percent_of_strongest": "<1", "kinetic_energy_and_motion": "O 90%; bends BO₃ groups"}, {"frequency_cm-1": 573, "symmetry": "A", "area_percent_of_strongest": 1, "kinetic_energy_and_motion": "O 91%; bends BO₃ groups"}, {"frequency_cm-1": 582, "symmetry": "B2", "area_percent_of_strongest": "<1", "kinetic_energy_and_motion": "O 94%; bends BO₃ groups"}, {"frequency_cm-1": 597, "symmetry": "B3", "area_percent_of_strongest": "<1", "kinetic_energy_and_motion": "O 91%; bends BO₃ groups"}, {"frequency_cm-1": 597, "symmetry": "B1", "area_percent_of_strongest": "<1", "kinetic_energy_and_motion": "O 91%; bends BO₃ groups"}, {"frequency_cm-1": 600, "symmetry": "B2", "area_percent_of_strongest": 1, "kinetic_energy_and_motion": "O 93%; bends BO₃ groups"}, {"frequency_cm-1": 609, "symmetry": "A", "area_percent_of_strongest": 28, "kinetic_energy_and_motion": "O 89%; bends BO₃ groups"}, {"frequency_cm-1": 739, "symmetry": "B1", "area_percent_of_strongest": "<1", "kinetic_energy_and_motion": "B 79%, O 21%; bends BO₃ groups"}, {"frequency_cm-1": 740, "symmetry": "A", "area_percent_of_strongest": "<1", "kinetic_energy_and_motion": "B 79%, O 21%; bends BO₃ groups"}, {"frequency_cm-1": 748, "symmetry": "B3", "area_percent_of_strongest": "<1", "kinetic_energy_and_motion": "B 79%, O 21%; bends BO₃ groups"}, {"frequency_cm-1": 749, "symmetry": "B2", "area_percent_of_strongest": "<1", "kinetic_energy_and_motion": "B 78%, O 22%; bends BO₃ groups"}, {"frequency_cm-1": 760, "symmetry": "B1", "area_percent_of_strongest": "<1", "kinetic_energy_and_motion": "B 82%, O 18%; bends BO₃ groups"}, {"frequency_cm-1": 761, "symmetry": "B2", "area_percent_of_strongest": "<1", "kinetic_energy_and_motion": "B 82%, O 18%; bends BO₃ groups"}, {"frequency_cm-1": 893, "symmetry": "B3", "area_percent_of_strongest": "<1", "kinetic_energy_and_motion": "O 100%; stretches B–O symmetrically"}, {"frequency_cm-1": 896, "symmetry": "A", "area_percent_of_strongest": 4, "kinetic_energy_and_motion": "O 99%; stretches B–O symmetrically"}, {"frequency_cm-1": 922, "symmetry": "B3", "area_percent_of_strongest": "<1", "kinetic_energy_and_motion": "O 100%; stretches B–O symmetrically"}, {"frequency_cm-1": 922, "symmetry": "B1", "area_percent_of_strongest": 1, "kinetic_energy_and_motion": "O 100%; stretches B–O symmetrically"}, {"frequency_cm-1": 923, "symmetry": "B2", "area_percent_of_strongest": "<1", "kinetic_energy_and_motion": "O 100%; stretches B–O symmetrically"}, {"frequency_cm-1": 924, "symmetry": "A", "area_percent_of_strongest": 2, "kinetic_energy_and_motion": "O 100%; stretches B–O symmetrically"}, {"frequency_cm-1": 1195, "symmetry": "B2", "area_percent_of_strongest": 3, "kinetic_energy_and_motion": "B 75%, O 25%; stretches B–O antisymmetrically"}, {"frequency_cm-1": 1195, "symmetry": "B1", "area_percent_of_strongest": 5, "kinetic_energy_and_motion": "B 75%, O 25%; stretches B–O antisymmetrically"}, {"frequency_cm-1": 1212, "symmetry": "B1", "area_percent_of_strongest": "<1", "kinetic_energy_and_motion": "B 76%, O 24%; stretches B–O antisymmetrically"}, {"frequency_cm-1": 1214, "symmetry": "A", "area_percent_of_strongest": 5, "kinetic_energy_and_motion": "B 75%, O 25%; stretches B–O antisymmetrically"}, {"frequency_cm-1": 1224, "symmetry": "B3", "area_percent_of_strongest": "<1", "kinetic_energy_and_motion": "B 75%, O 25%; stretches B–O antisymmetrically"}, {"frequency_cm-1": 1228, "symmetry": "A", "area_percent_of_strongest": 6, "kinetic_energy_and_motion": "B 75%, O 25%; stretches B–O antisymmetrically"}, {"frequency_cm-1": 1237, "symmetry": "B3", "area_percent_of_strongest": "<1", "kinetic_energy_and_motion": "B 75%, O 25%; stretches B–O antisymmetrically"}, {"frequency_cm-1": 1240, "symmetry": "B1", "area_percent_of_strongest": "<1", "kinetic_energy_and_motion": "B 74%, O 26%; stretches B–O antisymmetrically"}, {"frequency_cm-1": 1253, "symmetry": "A", "area_percent_of_strongest": 12, "kinetic_energy_and_motion": "B 73%, O 27%; stretches B–O antisymmetrically"}, {"frequency_cm-1": 1260, "symmetry": "B3", "area_percent_of_strongest": "<1", "kinetic_energy_and_motion": "B 74%, O 26%; stretches B–O antisymmetrically"}, {"frequency_cm-1": 1260, "symmetry": "B2", "area_percent_of_strongest": "<1", "kinetic_energy_and_motion": "B 74%, O 26%; stretches B–O antisymmetrically"}, {"frequency_cm-1": 1279, "symmetry": "B2", "area_percent_of_strongest": "<1", "kinetic_energy_and_motion": "B 73%, O 27%; stretches B–O antisymmetrically"}], "optical_modes_by_where_symmetry_allows_them": {"Raman": "24A", "Raman and infrared": "29B1 + 26B2 + 26B3"}, "mean_electronic_permittivity": 3.57}, "ground_state": {"method": "r²SCAN", "program": "dft", "energy_above_hull_meV_per_atom": 0, "magnetic_order": "none"}, "notes_on_the_results": {"notes": ["Its lines under 50 cm⁻¹ aren't counted among the strongest, in the shares or in the efficiencies. They lie close to the laser's own line, and their areas go nearly as the inverse square of an unsure frequency. As calculated, and in percent of the strongest line above 50 cm⁻¹, the area is 10 at 49 cm⁻¹.", "In the vibration at 200 cm⁻¹, with the largest move of an atom taken as 0.1 Å, the first-order changes of length include +0.02 to +0.07 Å for Pb–O (2.30 to 2.44 Å long, and changing most at 2.30) and −0.06 to +0.08 Å for Ba–O (2.68 to 3.13 Å long, and changing most at 2.78).", "For the three strongest lines above 50 cm⁻¹, the sites with at least 15% of the kinetic energy are: O2 (28%), O4 (28%) and O3 (19%) in the A line at 200 cm⁻¹; Pb (53%) and Cl (28%) in the A line at 88 cm⁻¹; O5 (36%), O3 (22%) and O1 (17%) in the A line at 235 cm⁻¹. An element's sites are numbered in the structure's order.", "Polar modes are given at their transverse frequencies, with only the Raman area that is scattered within about 15 cm⁻¹ of those. Their longitudinal and oblique waves scatter at other frequencies, up to 1314 cm⁻¹, and are left out of the lines, the total and the shares."]}, "run_times": {"this_property": ["r²SCAN DFPT Γ-point phonons, permittivity and Born charges with their ground state (36 atoms, 3×3×3 k-mesh, further k-points of its own for the field's response): 3.0 min on 16 vCPUs (Intel Xeon).", "r²SCAN DFPT Raman tensors and χ⁽²⁾ with their ground state (36 atoms, 2×2×2 k-mesh, 3×3×3 k-mesh for the density and further k-points of its own for the field's response): 7.0 min on 16 vCPUs (Intel Xeon).", "Together these used 2.7 vCPU-hours."]}}